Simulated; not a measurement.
{"formula": "YInO3", "space_group": "P6_3cm", "property": "the electronic and static permittivities, Born charges and optical vibrations at Γ", "method": {"name": "the dielectric response, starting from the crystal as relaxed in RPBE", "program": "our DFT code", "run_in": "RPBE", "as_run": ["Our DFT code calculated the response to a field and the vibrations at Γ by perturbation theory in RPBE, for the relaxed crystal."], "by_quantity": ["birefringence: RPBE, of the electrons alone, at long wavelengths; in size", "refractive index: RPBE, of the electrons alone, at long wavelengths"], "in_general": "Perturbation theory gives the electronic permittivity and, except in most magnets, the Born charges. Where it can't take the ground state's functional, another stands in. Harmonic vibrations give the ions' part. Against measurements, r²SCAN's electronic permittivity was typically 5% off (HSE06's 2%), at worst 31% high or 66% low, and the top frequency 3%. Across 120 crystals, r²SCAN's static permittivity was typically 4% off below 20, and 21% above. Our DFT code gives the electrons' response and force constants. A repeat uses VASP. Our own scripts take slopes where runs give only forces or Berry phases, impose symmetry and sum rules, find the modes, and apply Gonze and Lee's formulas."}, "notes": ["Our DFT code calculated the response to a field and the vibrations at Γ by perturbation theory in RPBE, for the relaxed crystal."], "structure": {"cell": {"a": 6.402, "c": 12.461}, "sites": [["Y", "2a", 0, 0, 0], ["Y", "4b", "1/3", "2/3", 0.0344], ["In", "6c", 0.3335, 0, 0.2693], ["O", "2a", 0, 0, 0.3026], ["O", "4b", "1/3", "2/3", 0.24], ["O", "6c", 0.3063, 0, 0.0973], ["O", "6c", 0.3623, 0, 0.4392]], "relaxed_in": "RPBE", "starting_structure": "a measured one from the Crystallography Open Database"}, "values": {"electronic_permittivity": 4.44, "static_permittivity": 15.3, "refractive_index": 2.107, "birefringence": 0.051, "lowest_optical_vibration_at_Γ_in_cm⁻¹": 72, "highest_vibration_at_Γ_without_the_longitudinal_shift_in_cm⁻¹": 588, "highest_vibration_at_Γ_with_the_longitudinal_shift_in_cm⁻¹": 596}, "notes_on_the_results": {"notes": ["Electronic permittivity ε∞, with the ions held: 4.37 in the plane of a and b and 4.58 along c, with a mean of 4.44. Well below the gap and above the vibrations, the mean gives a refractive index of 2.107, and the birefringence is 0.051, with the higher index for a field along c.", "Born charges in e, as means over directions, with their range over an element's sites: Y +3.79 to +3.80, In +3.10, O −2.37 to −2.17.", "Static permittivity, with the ions free and the cell held: 15.6 in the plane of a and b and 14.6 along c, with a mean of 15.3. Of the 10.8 that the ions add to the mean, 6.18 comes from the vibration at 250 cm⁻¹ (kinetic energy 81% O and 13% Y) and 1.01 from that at 302 cm⁻¹ (55% O and 39% In). The lowest vibration that adds 0.1 or more is at 104 cm⁻¹ (48% Y and 46% In), and adds 0.17. The polar vibrations' mean frequency, weighted by what each adds and taken over inverse squares, is 240 cm⁻¹.", "Optical vibrations at Γ, without the longitudinal shift, run from 72 to 588 cm⁻¹, and number 87. The lowest one's kinetic energy is 59% In, 30% Y and 11% O, and the highest one's 91% O. With the field that a long polar wave brings, the highest frequency in any direction is 596 cm⁻¹, and that vibration's kinetic energy is 87% O."]}, "run_times": {"this_calculation": ["Our DFT code, RPBE DFPT Γ-point phonons, permittivity and Born charges with their ground state (30 atoms, 75 k-points, further k-points of its own for the field's response): 2.6 min on 16 vCPUs (Intel Xeon)."]}}